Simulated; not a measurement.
{"formula": "Sr2Ni8P", "space_group": "Amm2", "property": "Bader charges", "method": {"name": "r²SCAN, with Bader's analysis of the density", "program": "our DFT code", "known_error": "In our tests on over 100 crystals, our DFT code's and VASP's mean charges of an element differed by 0.01 e in the median, and by about 0.3 e at most, in perchlorates, where our DFT code's match a calculation with all the electrons."}, "notes": ["Sites are numbered by element in the order of the structure's list, and are given only where an element's atoms differ by 0.05 e or more.", "A Bader charge is not an oxidation state: in a salt it's usually smaller, and in an alloy it also counts how the atoms share the space.", "Our own script averages the atoms' charges, and gives any maximum of the density on a bond between two like atoms of a non-metal or metalloid to those atoms.", "Electrons between the atoms, as in an electride, count as an atom's unless the density has a maximum there.", "The remaining notes are on the crystal's structure and ground state.", "r²SCAN can give a metal moments that are too large, or that the real one lacks, and can choose the wrong order."], "caution": "The crystal's structure or ground state is in some doubt; see the notes after the results.", "values": {"mean_charges_e": {"Sr": 1.3, "Ni": -0.23, "P": -0.74}, "charges_of_unlike_sites_e": {"Ni1": -0.11, "Ni2": -0.29, "Ni3": -0.24, "Ni4": -0.22, "Ni5": -0.27}, "mean_basin_volumes_Å3": {"Sr": 16.0, "Ni": 14.0, "P": 16.8}}, "structure": {"cell": {"a": 3.92, "b": 16.78, "c": 4.875}, "sites": [["Sr", "4d", 0, 0.1178, 0], ["Ni", "2a", 0, 0, 0.4999], ["Ni", "2b", 0.5, 0, 0.8182], ["Ni", "4d", 0, 0.2103, 0.4993], ["Ni", "4e", 0.5, 0.1187, 0.4989], ["Ni", "4e", 0.5, 0.2501, 0.2514], ["P", "2b", 0.5, 0, 0.2872]], "relaxed_in": "r²SCAN", "starting_structure": "a calculated one, made by putting other elements into a structure from the Materials Project or the Crystallography Open Database and relaxing it with the learned potential PET-OMat"}, "ground_state": {"method": "r²SCAN", "program": "our DFT code", "energy_above_hull_meV_per_atom": 109, "magnetic_order": "ferromagnetic", "kind_of_order_is_decided_in_this_method": false}, "notes_on_the_results": {"notes": ["The remaining notes are on the crystal's structure and ground state.", "The magnetic order is undecided, since the lowest states are too close to rank with confidence."]}, "run_times": {"this_property": ["Our DFT code, r²SCAN single point with Bader charges (11 atoms, 576 k-points, spin-polarised): 89 s on 16 vCPUs (AMD EPYC)."]}}